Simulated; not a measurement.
{"formula": "Sr4Zn2GaSi5", "space_group": "P-6m2", "property": "optical response and colour of a metal", "method": {"name": "r²SCAN", "program": "dft", "known_error": "In our tests on 21 metals, its reflectance near 633 nm missed the measured one by 4 percentage points in the median, but by 19 to 28 in copper, TiN and AuAl₂, and in an earlier test by 38 in VN."}, "notes": ["The spectrum is that of independent particles, without local fields or spin–orbit coupling. The free electrons' damping isn't calculated, but taken as 0.1 eV. The transitions between bands are smeared by 0.1 eV, and their lifetimes, which would smooth peaks and dips, are left out.", "A reflectance is a flat surface's at normal incidence, and the colour is that of its mirror reflection in daylight. They and ε are means over polarisations. The film is free-standing and has that mean ε, and the sunlight is AM1.5G. The sphere is far smaller than the wavelength, and a value for a range is a mean over photon energy. The dip is the lowest clear local minimum from 390 to 750 nm, and its place is only rough.", "The lowest plasmon is taken as the first energy at which ε₁ rises through zero with an ε₂ under 2, or under 5 if that zero is sharp. The strongest peak of energy loss can lie far higher. Over 8 eV ε₁ often grazes zero, so the plasmon can be many eV wide, and another zero could have counted. Its energy hasn't been tested against measurement."], "values": {"unscreened_plasma_energy_of_free_electrons_eV": 3.88, "least_unscreened_plasma_energy_over_polarisations_eV": 0.32, "polarisation_of_plasmon_and_onset": "across c", "lowest_plasmon_eV": 12.59, "interband_onset_eV": null, "reflectance_percent": {"450 nm": 40, "550 nm": 33, "633 nm": 35, "650 nm": 35}, "permittivity_at_633_nm": {"ε1": 4.6, "ε2": 8.7}, "dip_in_reflectance": {"wavelength_nm": 560, "reflectance_percent": 33}, "interband_ε2": {"0.5 eV": 17, "0.75 eV": 8.0, "1 eV": 8.5, "1.25 eV": 14, "1.5 eV": 10, "2 eV": 8.6, "3 eV": 17, "5 eV": 6.7}, "colour_CIELAB": {"L*": 65, "a*": 3, "b*": -8, "C*": 8}, "sunlight_absorbed_by_an_opaque_piece_percent": 55, "daylight_through_a_10_nm_film_percent": 43, "width_of_hyperbolic_range_eV": 0.63, "absorption_of_a_small_sphere_in_water_um2_per_um3": {"400 to 700 nm": 13, "700 to 1350 nm": 8.9}, "mean_interband_ε2_from_800_to_2500_nm": 11}, "structure": {"cell": {"a": 4.193, "c": 18.646}, "sites": [["Sr", "2g", 0, 0, 0.1306], ["Sr", "2g", 0, 0, 0.3749], ["Zn", "2h", "1/3", "2/3", 0.2525], ["Ga", "1e", "2/3", "1/3", 0], ["Si", "1c", "1/3", "2/3", 0], ["Si", "1d", "1/3", "2/3", 0.5], ["Si", "1f", "2/3", "1/3", 0.5], ["Si", "2i", "2/3", "1/3", 0.2518]], "relaxed_in": "r²SCAN", "starting_structure": "a calculated one, made by putting other elements into a structure from the Materials Project or the Crystallography Open Database and relaxing it with the learned potential PET-OMat"}, "ground_state": {"method": "r²SCAN", "program": "dft", "energy_above_hull_meV_per_atom": 42, "magnetic_order": "none"}, "notes_on_the_results": {"notes": ["The free electrons' plasma energy is 3.88 eV (4.7 across c and 0.3 along c). The plasmon is given for light polarised across c, where the crystal conducts best. That polarisation's ε₁ first rises through zero at 1.14 eV, but with an ε₂ of 13 that is too damped to count as a plasmon. The lowest zero that is sharp, or has little loss, is the plasmon at 12.59 eV.", "Up to 8 eV, the mean ε₂ of the transitions between bands has local peaks of 14 at 1.3 eV and 18 at 3.0 eV. For light polarised across c, the ε₂ of the transitions between bands is already over 1 at 0.3 eV, the lowest energy that is looked at, so no onset is given. A clear window, in which it stays under 1 just above the plasmon, is looked for only where the plasmon lies under 5 eV.", "At 633 nm, depending on the polarisation, it reflects 34% across c and 36% along c, a contrast of 2 points.", "Between 0.5 and 5 eV, a small sphere of it in water absorbs with its most prominent peak at 1.84 eV, where its cross-section for each volume is 15 μm² per μm³ and ε is 1.0 + 8.9i for the polarisation that absorbs most. By 5 eV that cross-section has risen further, to 70. The sphere's plasmon needs ε₁ near −3.5 and a small ε₂.", "From 0.3 eV, the lowest energy that is looked at, to 0.93 eV the crystal is hyperbolic: ε₁ is negative for one polarisation and positive for another, and in both larger in size than ε₂. The loss matters least at 0.36 eV, where ε is −150 + 65i across c and 24 + 5.8i along c. Its upper end is set by the negative ε₁, and just beyond it ε is −9.2 + 9.5i across c."]}, "run_times": {"this_property": ["r²SCAN single point with independent-particle optics (12 atoms, 363 k-points, 151 bands, k·p interpolation between the k-points): 2.2 min on 4 vCPUs (AMD EPYC)."]}}